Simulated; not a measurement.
{"formula": "HfSe3", "space_group": "P2_1/m", "property": "a calculation that gave no result", "of": {"calculation": "a random alloy's supercell", "settings": {"element": "Hf", "by": "Np", "share": 0.75}}, "method": {"name": "a random alloy's supercell, for the crystal as relaxed in r²SCAN+rVV10", "program": "dft"}, "notes": ["The remaining notes are on the crystal's structure and ground state.", "With spin–orbit coupling a gap in r²SCAN+rVV10 is usually too narrow, so it needn't be nearer the real one than the gap without."], "caution": "The crystal's structure or ground state is in some doubt; see the notes after the results.", "structure": {"cell": {"a": 5.404, "b": 3.726, "c": 9.464, "beta": 97.66}, "sites": [["Hf", "2e", 0.214, 0.25, 0.3435], ["Se", "2e", 0.047, 0.25, 0.8259], ["Se", "2e", 0.6117, 0.25, 0.8307], ["Se", "2e", 0.7372, 0.25, 0.4469]], "relaxed_in": "r²SCAN+rVV10", "starting_structure": "a calculated one from the Materials Project"}, "ground_state": {"method": "r²SCAN+rVV10", "program": "dft", "energy_above_hull_meV_per_atom": 0, "magnetic_order": "none"}, "notes_on_the_results": {"notes": ["It was stopped before it finished.", "The remaining notes are on the crystal's structure and ground state.", "At its size, the gap in r²SCAN+rVV10 is typically 20 to 40% too narrow, by our tests, and can be under half the real one."]}, "run_times": {"this_calculation": ["The learned potential PET-OMat, first guess at the structure, which DFT may not use (8 atoms): 12 s on 4 vCPUs (Intel Xeon).", "r²SCAN+rVV10 single point, 2 runs (8 atoms, 48 k-points, spin-polarised): 66 s to 6.0 min each on 4 vCPUs (AMD EPYC).", "r²SCAN+rVV10 single point, 16 runs (spin-polarised): from 21 s (8 atoms, 168 k-points, light settings) to 7.4 min (32 atoms, 45 k-points, light settings) on 16 vCPUs (AMD EPYC), summing to 17 min.", "r²SCAN+rVV10 relaxation, 5 runs (spin-polarised): from 97 s (8 atoms, 80 k-points, 6 steps) to 7.2 min (8 atoms, 168 k-points, 11 steps) on 16 vCPUs (AMD EPYC), summing to 20 min.", "r²SCAN+rVV10 single point with band energies, 2 runs (16 atoms, 224 k-points, spin-polarised): 2.0 min (bands at 26 k-points) and 3.0 min (bands at 164 k-points) on 16 vCPUs (AMD EPYC).", "The learned potential PET-OMat, relaxations of the shaken end members, with the choice of their supercell (64 atoms): 78 s on 4 vCPUs (Intel Xeon).", "icet and the learned potential PET-OMat, search for a special quasirandom structure, and its relaxation to start DFT from (64 atoms): 73 s on 4 vCPUs (Intel Xeon).", "r²SCAN+rVV10 relaxation, with its SCF unconverged, 2 runs (64 atoms, 24 k-points, spin-polarised): 3.7 to 7.7 h each on 16 vCPUs (AMD EPYC).", "r²SCAN+rVV10 relaxation, out of memory (64 atoms, 24 k-points, spin-polarised): 8 s on 32 vCPUs (AMD EPYC).", "Together these used 195 vCPU-hours."]}}